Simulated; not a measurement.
{"series": "on several surfaces: AlMe₃ monomer dissociates at its bond to Me", "what_changes": "the surface", "about": "These values are gathered from the members' own records, and the series may have further members that aren't given here. A pair of members is compared in the methods that have both. The methods disagree on it if two put it in opposite orders, each by more than any stated margin, and it's otherwise too close to tell if one is within that margin. Signs are counted likewise. A percentage is null where the mean size is within the margin. Agreement between methods doesn't show that they're right.", "quantities": [{"quantity": "the barrier from the lowest earlier minimum on the surface to the saddle, in eV"}, {"quantity": "the largest rise on the whole way from the reactants to the products, any desorption included, in eV"}, {"quantity": "the saddle's energy from the gas, in eV"}, {"quantity": "the adsorption energy, in eV", "methods_and_checks": [{"for": ["Mo(110), with half a layer of O in threefold hollows (2×1)", "W(110), with half a layer of O in threefold hollows (2×1)", "bare Ag(111)", "bare Al(111)", "bare Au(111)", "bare Cu(100)", "bare Cu(110)", "bare Cu(111)", "bare Mo(110)", "bare Nb(110)", "bare Re(0001)", "bare Rh(111)", "bare Ru(0001)", "bare Ta(110)", "bare TiN(100)", "bare W(110)", "bare cubic TaN(100), distorted"], "about": "Plane-wave PAW DFT on slabs in the DFT code, with no zero-point terms. A learned potential proposed the structures, r²SCAN+rVV10 converged them, and any other method is a single point on those. This sort of step missed our check against measurements. Against 10 barriers from the gas to the dissociation of H₂, CH₄ and NH₃ on elemental metals, derived from experiments, r²SCAN+rVV10 was off by 0.34 eV on average (55% of their mean size), and too low in 9. Of 24 differences over 0.3 eV between those cases, r²SCAN+rVV10 had the right sign in 24, and was off by 0.26 eV (35%) on average. Most of the references are for a rigid face, where ours relaxes. That of H₂ on Ru is on the way in from the gas, where ours is a later saddle. No precursor was checked. RPBE has no dispersion term, so can put a state that dispersion binds, as it does a large adsorbed molecule, far too high. The methods' agreement is therefore also counted without it."}, {"for": ["a free monolayer of MoS₂, with one top S in 16 missing", "bare GaAs(110)", "bare Ge(100), with buckled dimers (p(2×2))", "bare InAs(110)", "bare InP(110)", "bare MgO(100)", "bare monoclinic WO₃(001)", "bare rutile TiO₂(110)", "bare wurtzite ZnO(10-10)"], "about": "Plane-wave PAW DFT on slabs in the DFT code, with no zero-point terms. A learned potential proposed the structures, r²SCAN+rVV10 converged them, and any other method is a single point on those. This sort of step missed our check against measurements. Against 2 measured activation energies of water's and methanol's sticking on Si(001), with zero-point terms added, r²SCAN+rVV10 was off by 0.45 eV on average (123% of their mean size), and too low in each. On the same structures the error was 0.27 eV (74%) in HSE06-D3(BJ), 0.33 eV (92%) in rev-vdW-DF2, 0.15 eV (40%) in RPBE. An apparent activation energy of sticking is only a rough measure of the saddle's energy from the gas. No precursor was checked. RPBE has no dispersion term, so can put a state that dispersion binds, as it does a large adsorbed molecule, far too high. The methods' agreement is therefore also counted without it."}, {"for": ["bare Ni(111)", "bare Pd(111)", "bare Ti(0001)"], "about": "Plane-wave PAW DFT on slabs in the DFT code, with no zero-point terms. A learned potential proposed the structures, r²SCAN+rVV10 converged them, and any other method is a single point on those. This sort of step missed our check against measurements. Against 10 barriers from the gas to the dissociation of H₂, CH₄ and NH₃ on elemental metals, derived from experiments, r²SCAN+rVV10 was off by 0.34 eV on average (55% of their mean size), and too low in 9. Of 24 differences over 0.3 eV between those cases, r²SCAN+rVV10 had the right sign in 24, and was off by 0.26 eV (35%) on average. Most of the references are for a rigid face, where ours relaxes. That of H₂ on Ru is on the way in from the gas, where ours is a later saddle. No precursor was checked. The methods' agreement is therefore also counted without them."}], "members": [{"member": "Mo(110), with half a layer of O in threefold hollows (2×1)", "r²SCAN+rVV10": -1.52, "rev-vdW-DF2": -1.25, "RPBE": 0.02}, {"member": "W(110), with half a layer of O in threefold hollows (2×1)", "note": "Its own record lists a doubt.", "r²SCAN+rVV10": -1.36, "rev-vdW-DF2": -1.1, "RPBE": 0.16}, {"member": "a free monolayer of MoS₂, with one top S in 16 missing", "note": "Its own record lists a doubt.", "r²SCAN+rVV10": -0.65, "HSE06-D3(BJ)": -0.89, "rev-vdW-DF2": -0.61, "RPBE": 0.3}, {"member": "bare Ag(111)", "r²SCAN+rVV10": -0.92, "rev-vdW-DF2": -0.62, "RPBE": 0.39}, {"member": "bare Al(111)", "r²SCAN+rVV10": -0.68, "rev-vdW-DF2": -0.65, "RPBE": 0.17}, {"member": "bare Au(111)", "r²SCAN+rVV10": -1.03, "rev-vdW-DF2": -0.72, "RPBE": 0.51}, {"member": "bare Cu(100)", "note": "Its own record lists a doubt.", "r²SCAN+rVV10": -1.4, "rev-vdW-DF2": -0.95, "RPBE": 0.2}, {"member": "bare Cu(110)", "r²SCAN+rVV10": -1.88, "rev-vdW-DF2": -1.28, "RPBE": 0.01}, {"member": "bare Cu(111)", "r²SCAN+rVV10": -1.1, "rev-vdW-DF2": -0.74, "RPBE": 0.38}, {"member": "bare GaAs(110)", "r²SCAN+rVV10": -1.24, "HSE06-D3(BJ)": -1.42, "rev-vdW-DF2": -0.95, "RPBE": -0.01, "ωB97M-V": -1.22}, {"member": "bare Ge(100), with buckled dimers (p(2×2))", "note": "Its own record lists a doubt. ", "r²SCAN+rVV10": -0.61, "HSE06-D3(BJ)": -0.68, "rev-vdW-DF2": -0.52, "RPBE": 0.25}, {"member": "bare InAs(110)", "r²SCAN+rVV10": -1.26, "HSE06-D3(BJ)": -1.4, "rev-vdW-DF2": -0.99, "RPBE": -0.08, "ωB97M-V": -1.22}, {"member": "bare InP(110)", "r²SCAN+rVV10": -1.45, "HSE06-D3(BJ)": -1.58, "rev-vdW-DF2": -1.19, "RPBE": -0.22, "ωB97M-V": -1.39}, {"member": "bare MgO(100)", "r²SCAN+rVV10": -2.03, "HSE06-D3(BJ)": -2.31, "rev-vdW-DF2": -1.66, "RPBE": -0.65, "ωB97M-V": -2.01}, {"member": "bare Mo(110)", "r²SCAN+rVV10": -2.16, "rev-vdW-DF2": -1.85, "RPBE": -0.56}, {"member": "bare Nb(110)", "r²SCAN+rVV10": -2.44, "rev-vdW-DF2": -1.91, "RPBE": -0.56}, {"member": "bare Ni(111)", "note": "Its own record lists a doubt.", "r²SCAN+rVV10": -1.73, "rev-vdW-DF2": -1.44, "RPBE": -0.09}, {"member": "bare Pd(111)", "note": "Its own record lists a doubt.", "r²SCAN+rVV10": -2.2, "rev-vdW-DF2": -1.96, "RPBE": -0.54}, {"member": "bare Re(0001)", "r²SCAN+rVV10": -2.19, "rev-vdW-DF2": -1.73, "RPBE": -0.36}, {"member": "bare Rh(111)", "note": "Its own record lists a doubt.", "r²SCAN+rVV10": -2.6, "rev-vdW-DF2": -2.2, "RPBE": -0.82}, {"member": "bare Ru(0001)", "r²SCAN+rVV10": -2.29, "rev-vdW-DF2": -1.81, "RPBE": -0.29}, {"member": "bare Ta(110)", "note": "Its own record lists a doubt.", "r²SCAN+rVV10": -2.15, "rev-vdW-DF2": -1.73, "RPBE": -0.78}, {"member": "bare Ti(0001)", "note": "Its own record lists a doubt. The program warned of one of its states in rev-vdW-DF2.", "r²SCAN+rVV10": -2.37, "rev-vdW-DF2": -2.54, "RPBE": -1.02}, {"member": "bare TiN(100)", "note": "Its own record lists a doubt. The program warned of one of its states in rev-vdW-DF2 and RPBE.", "r²SCAN+rVV10": -2.15, "rev-vdW-DF2": -1.79, "RPBE": -0.49}, {"member": "bare W(110)", "r²SCAN+rVV10": -2.26, "rev-vdW-DF2": -1.84, "RPBE": -0.54}, {"member": "bare cubic TaN(100), distorted", "note": "Its own record lists a doubt.", "r²SCAN+rVV10": -2.5, "rev-vdW-DF2": -2.02, "RPBE": -0.51}, {"member": "bare monoclinic WO₃(001)", "note": "Its own record lists a doubt. On a finer k-mesh, r²SCAN+rVV10 gives -1.29 eV.", "r²SCAN+rVV10": -1.27, "HSE06-D3(BJ)": -1.12, "rev-vdW-DF2": -1.04, "RPBE": 0.04}, {"member": "bare rutile TiO₂(110)", "note": "Its own record lists a doubt.", "r²SCAN+rVV10": -1.57, "HSE06-D3(BJ)": -1.73, "rev-vdW-DF2": -1.26, "RPBE": -0.06, "ωB97M-V": -1.65}, {"member": "bare wurtzite ZnO(10-10)", "r²SCAN+rVV10": -2.48, "HSE06-D3(BJ)": -2.57, "rev-vdW-DF2": -2.15, "RPBE": -1.17, "ωB97M-V": -2.49}], "agreement": {"margin": 0.03, "rev-vdW-DF2 against r²SCAN+rVV10": {"on_each_member's_sign": {"agree": 29, "disagree": 0}, "on_each_pair's_order": {"agree": 372, "disagree": 13, "too_close_to_tell": 21}, "mean_difference": 0.31, "mean_absolute_difference_as_percent_of_the_mean_size": 18.9, "mean_absolute_difference_in_changes_between_members_as_percent_of_their_mean_size": 24.3}, "HSE06-D3(BJ) against r²SCAN+rVV10": {"on_each_member's_sign": {"agree": 9, "disagree": 0}, "on_each_pair's_order": {"agree": 33, "disagree": 0, "too_close_to_tell": 3}, "mean_difference": -0.127, "mean_absolute_difference_as_percent_of_the_mean_size": 11.5, "mean_absolute_difference_in_changes_between_members_as_percent_of_their_mean_size": 19.6}, "ωB97M-V against r²SCAN+rVV10": {"on_each_member's_sign": {"agree": 6, "disagree": 0}, "on_each_pair's_order": {"agree": 14, "disagree": 0, "too_close_to_tell": 1}, "mean_difference": 0.00833, "mean_absolute_difference_as_percent_of_the_mean_size": 2.3, "mean_absolute_difference_in_changes_between_members_as_percent_of_their_mean_size": 9.8}, "RPBE against r²SCAN+rVV10": {"on_each_member's_sign": {"agree": 17, "disagree": 9, "too_close_to_tell": 3}, "on_each_pair's_order": {"agree": 324, "disagree": 51, "too_close_to_tell": 31}, "mean_difference": 1.49, "mean_absolute_difference_as_percent_of_the_mean_size": 87.2, "mean_absolute_difference_in_changes_between_members_as_percent_of_their_mean_size": 49.5}}}, {"quantity": "the reaction energy, in eV", "methods_and_checks": [{"for": ["Mo(110), with half a layer of O in threefold hollows (2×1)", "Ru(0001), with a quarter layer of O in hcp hollows (2×2)", "W(110), with half a layer of O in threefold hollows (2×1)", "bare Ag(111)", "bare Al(111)", "bare Au(111)", "bare Cu(100)", "bare Cu(110)", "bare Cu(111)", "bare Mo(110)", "bare Nb(110)", "bare Pt(111)", "bare Re(0001)", "bare Rh(111)", "bare Ru(0001)", "bare Ta(110)", "bare TiN(100)", "bare W(110)", "bare cubic TaN(100), distorted"], "about": "Plane-wave PAW DFT on slabs in the DFT code, with no zero-point terms. A learned potential proposed the structures, r²SCAN+rVV10 converged them, and any other method is a single point on those. This sort of step missed our check against measurements. Against 10 barriers from the gas to the dissociation of H₂, CH₄ and NH₃ on elemental metals, derived from experiments, r²SCAN+rVV10 was off by 0.34 eV on average (55% of their mean size), and too low in 9. Of 24 differences over 0.3 eV between those cases, r²SCAN+rVV10 had the right sign in 24, and was off by 0.26 eV (35%) on average. Most of the references are for a rigid face, where ours relaxes. That of H₂ on Ru is on the way in from the gas, where ours is a later saddle. No precursor was checked. RPBE has no dispersion term, so can put a state that dispersion binds, as it does a large adsorbed molecule, far too high. The methods' agreement is therefore also counted without it."}, {"for": ["a free monolayer of MoS₂, with one top S in 16 missing", "bare GaAs(110)", "bare Ge(100), with buckled dimers (p(2×2))", "bare InAs(110)", "bare InP(110)", "bare MgO(100)", "bare monoclinic WO₃(001)", "bare rutile TiO₂(110)", "bare wurtzite ZnO(10-10)"], "about": "Plane-wave PAW DFT on slabs in the DFT code, with no zero-point terms. A learned potential proposed the structures, r²SCAN+rVV10 converged them, and any other method is a single point on those. This sort of step missed our check against measurements. Against 2 measured activation energies of water's and methanol's sticking on Si(001), with zero-point terms added, r²SCAN+rVV10 was off by 0.45 eV on average (123% of their mean size), and too low in each. On the same structures the error was 0.27 eV (74%) in HSE06-D3(BJ), 0.33 eV (92%) in rev-vdW-DF2, 0.15 eV (40%) in RPBE. An apparent activation energy of sticking is only a rough measure of the saddle's energy from the gas. No precursor was checked. RPBE has no dispersion term, so can put a state that dispersion binds, as it does a large adsorbed molecule, far too high. The methods' agreement is therefore also counted without it."}, {"for": ["bare Co(0001)", "bare Ni(111)", "bare Pd(111)", "bare RuO₂(110)", "bare Ti(0001)"], "about": "Plane-wave PAW DFT on slabs in the DFT code, with no zero-point terms. A learned potential proposed the structures, r²SCAN+rVV10 converged them, and any other method is a single point on those. This sort of step missed our check against measurements. Against 10 barriers from the gas to the dissociation of H₂, CH₄ and NH₃ on elemental metals, derived from experiments, r²SCAN+rVV10 was off by 0.34 eV on average (55% of their mean size), and too low in 9. Of 24 differences over 0.3 eV between those cases, r²SCAN+rVV10 had the right sign in 24, and was off by 0.26 eV (35%) on average. Most of the references are for a rigid face, where ours relaxes. That of H₂ on Ru is on the way in from the gas, where ours is a later saddle. No precursor was checked. The methods' agreement is therefore also counted without them."}], "members": [{"member": "Mo(110), with half a layer of O in threefold hollows (2×1)", "r²SCAN+rVV10": -2.71, "rev-vdW-DF2": -2.36, "RPBE": -0.94}, {"member": "Ru(0001), with a quarter layer of O in hcp hollows (2×2)", "note": "Its own record lists a doubt.", "r²SCAN+rVV10": -2.34, "rev-vdW-DF2": -1.98, "RPBE": -0.39}, {"member": "W(110), with half a layer of O in threefold hollows (2×1)", "note": "Its own record lists a doubt.", "r²SCAN+rVV10": -2.45, "rev-vdW-DF2": -2.13, "RPBE": -0.77}, {"member": "a free monolayer of MoS₂, with one top S in 16 missing", "note": "Its own record lists a doubt.", "r²SCAN+rVV10": 0.38, "HSE06-D3(BJ)": -0.22, "rev-vdW-DF2": 0.44, "RPBE": 1.91}, {"member": "bare Ag(111)", "r²SCAN+rVV10": -0.07, "rev-vdW-DF2": 0.08, "RPBE": 1.1}, {"member": "bare Al(111)", "r²SCAN+rVV10": -0.49, "rev-vdW-DF2": -0.53, "RPBE": 0.28}, {"member": "bare Au(111)", "r²SCAN+rVV10": -1.06, "rev-vdW-DF2": -0.85, "RPBE": 0.29}, {"member": "bare Co(0001)", "note": "Its own record lists a doubt.", "r²SCAN+rVV10": -1.94, "rev-vdW-DF2": -1.66, "RPBE": -0.42}, {"member": "bare Cu(100)", "note": "Its own record lists a doubt.", "r²SCAN+rVV10": -1.25, "rev-vdW-DF2": -0.79, "RPBE": 0.3}, {"member": "bare Cu(110)", "r²SCAN+rVV10": -1.8, "rev-vdW-DF2": -1.22, "RPBE": 0.01}, {"member": "bare Cu(111)", "r²SCAN+rVV10": -1.12, "rev-vdW-DF2": -0.71, "RPBE": 0.42}, {"member": "bare GaAs(110)", "r²SCAN+rVV10": -1.42, "HSE06-D3(BJ)": -1.65, "rev-vdW-DF2": -1.13, "RPBE": -0.26, "ωB97M-V": -1.41}, {"member": "bare Ge(100), with buckled dimers (p(2×2))", "note": "Its own record lists a doubt. ", "r²SCAN+rVV10": -2.02, "HSE06-D3(BJ)": -2.07, "rev-vdW-DF2": -1.59, "RPBE": -0.87}, {"member": "bare InAs(110)", "note": "In ωB97M-V another of its products lies lower.", "r²SCAN+rVV10": -1.11, "HSE06-D3(BJ)": -1.3, "rev-vdW-DF2": -0.85, "RPBE": -0.08, "ωB97M-V": -1.08}, {"member": "bare InP(110)", "note": "In ωB97M-V another of its products lies lower.", "r²SCAN+rVV10": -1.42, "HSE06-D3(BJ)": -1.59, "rev-vdW-DF2": -1.18, "RPBE": -0.37, "ωB97M-V": -1.36}, {"member": "bare MgO(100)", "r²SCAN+rVV10": 0.07, "HSE06-D3(BJ)": -0.25, "rev-vdW-DF2": 0.3, "RPBE": 1.2, "ωB97M-V": 0.05}, {"member": "bare Mo(110)", "r²SCAN+rVV10": -2.7, "rev-vdW-DF2": -2.39, "RPBE": -1.15}, {"member": "bare Nb(110)", "r²SCAN+rVV10": -2.81, "rev-vdW-DF2": -2.34, "RPBE": -1.03}, {"member": "bare Ni(111)", "note": "Its own record lists a doubt.", "r²SCAN+rVV10": -2.07, "rev-vdW-DF2": -1.8, "RPBE": -0.41}, {"member": "bare Pd(111)", "note": "Its own record lists a doubt.", "r²SCAN+rVV10": -2.42, "rev-vdW-DF2": -2.23, "RPBE": -0.83}, {"member": "bare Pt(111)", "note": "Other bonds changed too, so its value isn't this step's."}, {"member": "bare Re(0001)", "r²SCAN+rVV10": -2.72, "rev-vdW-DF2": -2.27, "RPBE": -0.91}, {"member": "bare Rh(111)", "note": "Its own record lists a doubt.", "r²SCAN+rVV10": -2.62, "rev-vdW-DF2": -2.23, "RPBE": -0.77}, {"member": "bare Ru(0001)", "r²SCAN+rVV10": -2.61, "rev-vdW-DF2": -2.21, "RPBE": -0.77}, {"member": "bare RuO₂(110)", "note": "Its own record lists a doubt. The program warned of one of its states in RPBE.", "r²SCAN+rVV10": -4.22, "rev-vdW-DF2": -3.81, "RPBE": -2.15}, {"member": "bare Ta(110)", "note": "Its own record lists a doubt.", "r²SCAN+rVV10": -2.94, "rev-vdW-DF2": -2.4, "RPBE": -1.38}, {"member": "bare Ti(0001)", "note": "Its own record lists a doubt. The program warned of one of its states in rev-vdW-DF2.", "r²SCAN+rVV10": -2.79, "rev-vdW-DF2": -2.8, "RPBE": -1.71}, {"member": "bare TiN(100)", "note": "Its own record lists a doubt. The program warned of one of its states in rev-vdW-DF2 and RPBE.", "rev-vdW-DF2": -0.63, "RPBE": 0.61}, {"member": "bare W(110)", "r²SCAN+rVV10": -2.92, "rev-vdW-DF2": -2.48, "RPBE": -1.24}, {"member": "bare cubic TaN(100), distorted", "note": "Its own record lists a doubt. The program warned of one of its states in RPBE.", "r²SCAN+rVV10": -2.33, "rev-vdW-DF2": -1.81, "RPBE": -0.53}, {"member": "bare monoclinic WO₃(001)", "note": "Its own record lists a doubt. On a finer k-mesh, r²SCAN+rVV10 gives -2.58 eV. The program warned of one of its states in HSE06-D3(BJ).", "r²SCAN+rVV10": -2.34, "HSE06-D3(BJ)": -2.04, "rev-vdW-DF2": -2.18, "RPBE": -0.55}, {"member": "bare rutile TiO₂(110)", "note": "Its own record lists a doubt.", "r²SCAN+rVV10": -2.26, "HSE06-D3(BJ)": -2.43, "rev-vdW-DF2": -1.95, "RPBE": -0.78, "ωB97M-V": -2.43}, {"member": "bare wurtzite ZnO(10-10)", "r²SCAN+rVV10": -2.86, "HSE06-D3(BJ)": -2.84, "rev-vdW-DF2": -2.54, "RPBE": -1.51, "ωB97M-V": -2.87}]}]}